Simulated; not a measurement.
{"formula": "Ba3Nb2O2(PO4)4", "space_group": "P-1", "property": "orbital make-up of the electronic states", "method": {"name": "r²SCAN, with Löwdin's projections of the states", "program": "our DFT code", "known_error": "In our tests on 61 crystals, our DFT code and VASP agreed within 0.05 eV on a centre and 1 point on a share nine times in ten, but another choice of orbitals often changes a share by 10 to 60% of itself, and typically moves a centre by 0.1 eV, or by 0.3 for an early metal's d and 0.7 for a metal's p."}, "notes": ["Our DFT code projects the states on free atoms' orbitals, made orthogonal by Löwdin's method, and our own script averages over energy, so counts and shares are approximate.", "A shell's centre is the mean energy of the middle 80% of its filled states, over all its element's atoms, and its marks are the means around their 10% and 90% points. Its count includes its share of the bonds, so a formally empty shell has one too.", "What a shell has below the lowest energy that is counted, as in the 2s bands of N, O and F, is left out, so its count can be short.", "Energies are from the valence-band top, and states are counted down to −12 eV, or −17 for Ba 5p. A shell may have gaps between its marks, so its centre is a mean and needn't be a level. Weight in a distant band can pull a mark far out, and the centre too.", "The shares of the highest filled and the lowest empty state are means over any states that are degenerate with them. Those within 0.3 eV can differ, since a flatter band nearby can outweigh that state.", "The rest of the states lies in shells that aren't named, such as most elements' outer s, or in no orbital, as between the atoms. Most metals' empty p shells aren't projected on, so their neighbours' counts and shares take in part of that weight.", "The empty d shell of Ba is projected on for the shares, and not for the counts.", "The d shell of Ba is wide enough to take in part of the neighbours' states, so its weight in the filled states can be too high.", "These states are calculated without spin–orbit coupling, which would split Ba 5p.", "The remaining notes are on the crystal's structure and ground state.", "In a wide-gap oxide of Ti, V, Nb, Ta, Mo or W, the gap in r²SCAN is typically 0 to 15% below the measured edge of absorption, by our tests."], "values": {"filled_shells": {"Ba 5p": {"electrons_per_atom": 6.0, "centre_eV": -10.19, "lower_mark_eV": -10.3, "upper_mark_eV": -9.3}, "Nb 4d": {"electrons_per_atom": 2.6, "centre_eV": -3.89, "lower_mark_eV": -7.5, "upper_mark_eV": -1.6}, "P 3p": {"electrons_per_atom": 1.0, "centre_eV": -4.84, "lower_mark_eV": -6.7, "upper_mark_eV": -2.2}, "O 2p": {"electrons_per_atom": 5.0, "centre_eV": -2.55, "lower_mark_eV": -6.1, "upper_mark_eV": -0.5}}, "shares_within_0.3_eV_of_the_valence_band_top_percent": {"O 2p": 97, "Ba 5d": 1, "the rest": 2}, "shares_within_0.3_eV_of_the_conduction_band_bottom_percent": {"Nb 4d": 73, "O 2p": 19, "P 3p": 3, "Ba 5d": 1, "the rest": 5}, "shares_of_the_highest_filled_state_percent": {"O 2p": 98, "the rest": 1}, "shares_of_the_lowest_empty_state_percent": {"Nb 4d": 74, "O 2p": 16, "P 3p": 3, "the rest": 6}}, "structure": {"cell": {"a": 4.943, "b": 8.983, "c": 9.565, "alpha": 87.41, "beta": 79.98, "gamma": 78.93}, "sites": [["Ba", "1a", 0, 0, 0], ["Ba", "2i", 0.5062, 0.7704, 0.4067], ["Nb", "2i", 0.2336, 0.6162, 0.7714], ["P", "2i", 0.2038, 0.6306, 0.1395], ["P", "2i", 0.3191, 0.1231, 0.2793], ["O", "2i", 0.0344, 0.7525, 0.2405], ["O", "2i", 0.0465, 0.1871, 0.2169], ["O", "2i", 0.0656, 0.4901, 0.1394], ["O", "2i", 0.2492, 0.0674, 0.4304], ["O", "2i", 0.2318, 0.5688, 0.5957], ["O", "2i", 0.2561, 0.6919, 0.9877], ["O", "2i", 0.468, 0.2607, 0.2868], ["O", "2i", 0.4886, 0.5719, 0.1911], ["O", "2i", 0.4938, 0.0011, 0.1796]], "relaxed_in": "r²SCAN", "starting_structure": "a measured one from the Crystallography Open Database"}, "ground_state": {"method": "r²SCAN", "program": "our DFT code", "energy_above_hull_meV_per_atom": 0, "magnetic_order": "none"}, "notes_on_the_results": {"notes": ["The highest energy at which Ba 5p holds most of the states is −10.07 eV, and the next band begins 1.60 eV above that."]}, "run_times": {"this_property": ["Our DFT code, r²SCAN single point with density of states, 2 runs (27 atoms, 54 k-points, 504-point k-mesh for the density of states): 60 s to 1.7 min each on 16 vCPUs (AMD EPYC).", "Of these, the runs added for the analysis of the shells used 27 vCPU-minutes.", "Of these, the runs added for the analysis of the band edges used 16 vCPU-minutes."]}}